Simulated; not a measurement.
{"formula": "S", "space_group": "R-3", "property": "sound speeds, the Debye temperature, and rough estimates of the thermal conductivity", "method": {"name": "Christoffel's equation for sound, starting from the crystal as relaxed in vdW-DF-cx", "program": "VASP 6.6.1", "run_in": "vdW-DF-cx", "by_quantity": ["Debye temperature, longitudinal speed of sound, transverse speed of sound: vdW-DF-cx, from the elastic constants"], "in_general": "The elastic constants, from strained cells in the ground state's own method, give the speeds and the Debye temperature. Cahill's model gives the conductivity of a glass, and Slack's formula a rough one for the crystal, with no scattering calculated and the anharmonicity guessed from Poisson's ratio. In our test on 51 measured crystals, with r²SCAN's elastic constants, Slack's was typically off by a factor of 2.6, either way. The ground state's own program gives the stresses. Our own scripts fit the elastic constants to them, and apply the published formulas.", "caveats": ["Its strongest bonds join up in one direction at most, so the forces between its chains, molecules, ions or lone atoms set most of its speeds. Vibrations, which are left out, would soften those forces. Cahill's model counts every atom, and so can be too high for a crystal of stiff molecules."]}, "notes": ["Its strongest bonds join up in one direction at most, so the forces between its chains, molecules, ions or lone atoms set most of its speeds. Vibrations, which are left out, would soften those forces. Cahill's model counts every atom, and so can be too high for a crystal of stiff molecules."], "values": {"longitudinal_sound_speed_of_a_polycrystal_in_km/s": 3.36, "shear_sound_speed_of_a_polycrystal_in_km/s": 2.09, "Debye_mean_of_the_sound_speeds_in_km/s": 2.23, "highest_sound_speed_in_any_direction_in_km/s": 4.08, "lowest_sound_speed_in_any_direction_in_km/s": 1.69, "acoustic_impedance_of_a_polycrystal_in_MRayl": 8.1, "Debye_temperature_from_the_elastic_constants_in_K": 236, "least_lattice_thermal_conductivity_at_300_K_by_Cahill's_model_in_W/(m_K)": 0.51, "lattice_thermal_conductivity_at_300_K_by_Slack's_formula_in_W/(m_K)": 2.6}, "structure": {"cell": {"a": 10.543, "c": 4.126}, "sites": [["S", "18f", 0.0425, 0.1956, 0.1101]], "relaxed_in": "vdW-DF-cx", "starting_structure": "a measured one from the Crystallography Open Database"}, "notes_on_the_results": {"notes": ["Sound, from the elastic constants by VASP's vdW-DF-cx: in a polycrystal 3.36 km/s lengthwise and 2.09 in shear, from a bulk modulus of 13.2 GPa, a shear modulus of 10.6 GPa and a density of 2.41 g/cm³. Its acoustic impedance is 8.1 MRayl.", "The three waves' speeds in km/s are 3.97, 2.62 and 1.82 along a; 2.60, 1.98 and 1.98 along c. Over all directions they range from 1.69 to 4.08.", "Debye temperature: 236 K, from a mean speed of 2.23 km/s, which is over the single crystal's directions and weights the slowest waves most.", "Cahill's model gives 0.51 W/(m K) at 300 K for the conductivity that its lattice would have as a glass, which is roughly the least that it could have.", "Slack's formula gives 2.6 W/(m K) at 300 K, for 6 atoms in the primitive cell and a Grüneisen parameter of 1.23, which is only guessed from Poisson's ratio, 0.18. No scattering of phonons was calculated."]}, "run_times": {"this_calculation": ["The learned potential PET-OMat, finite-difference Hessian to precondition DFT's relaxation, 5 runs (6 atoms): 10 to 11 s each on 4 vCPUs (Intel Xeon), summing to 54 s.", "VASP, vdW-DF-cx relaxation in a fixed cell for the elastic constants, 5 runs (6 atoms, 175 k-points): from 24 s (1 step) to 2.5 min (3 steps) on 16 vCPUs, summing to 9.3 min.", "Together these used 2.5 vCPU-hours."]}}